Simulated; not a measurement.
{"title": "The residual resistivity of amorphous Ta72Ti18N10", "composition, at.%": {"Ta": 72.1, "Ti": 17.9, "N": 10.0}, "series": ["The residual resistivity of amorphous Ta–Ti–N with Ta:Ti about 4:1", "The residual resistivity of amorphous Ta–Ti–N with about 10 at.% N"], "method": "The Kubo–Greenwood formula, summed by our own script on the levels and velocities of plane-wave PAW DFT in VASP 6.6.1, in r²SCAN, PBEsol and LDA, all on structures that PBEsol relaxed at 520 eV on 2×2×2 k-points. Each method has one self-consistent run on each cell, on 8 other inequivalent k-points, at 400 eV, with a Gaussian smearing of 0.1 eV and the PBE PAW datasets N, Ti_pv and Ta. The runs have no spin, and no moments were tried. A periodic cell conducts perfectly by itself, so each one's conductivity, as a mean over directions, was summed with an added scattering rate η of 0.1 to 0.5 eV (a Lorentzian's half width), and fitted to 1/(ρ + aη) + cη. The result is the cells' mean ρ, and the extrapolation is our own. The atoms are at rest, so it leaves out phonons, as well as grain boundaries, surfaces, spin–orbit coupling and localisation beyond the cell.", "structures found by": "Three glasses of 140 atoms in a cube were quenched on the learned potential PET-MAD-XS, which has no spin, with every mass set to 40 u. Each random packing was held at 4200 K for 4 ps, cooled to 1260 K at a fixed volume, in 20 ps, and then further at zero pressure. The learned potential PET-MAD relaxed its atoms, and PBEsol then relaxed those and its volume. That is a far faster quench than any real one, and a deposited film may be less dense, differently ordered, partly crystalline or of several phases.", "our tests": "We haven't tested the size of the glass's cell, or the speed of its quench.", "lab check": "This method missed its lab check on glasses. r²SCAN (or PBEsol, for one with moments) was off by a factor of 1.5 on average, where our limit for passing is 1.35, against the measured resistivities of 14 amorphous alloys of transition metals with Si, Al or N. It was too low for 12 of them, and sevenfold too low for the richest in Si. It also put two of Ti with Si in the wrong order, among three pairs that differ only in composition. All were of two elements, only one had N, and none had Cu, Ru, Rh, Ir, B, C, O or two transition metals.", "results": {"r²SCAN": {"the residual resistivity, in µΩ·cm": 154, "the same from each cell alone, µΩ·cm": [155, 153, 155], "the same from η of 0.2 to 0.6 eV, µΩ·cm": 154, "states at the Fermi level, per eV and atom": 0.79}, "PBEsol": {"the residual resistivity, in µΩ·cm": 143, "the same from each cell alone, µΩ·cm": [144, 142, 142], "the same from η of 0.2 to 0.6 eV, µΩ·cm": 142, "states at the Fermi level, per eV and atom": 0.85}, "LDA": {"the residual resistivity, in µΩ·cm": 138, "the same from each cell alone, µΩ·cm": [139, 138, 137], "the same from η of 0.2 to 0.6 eV, µΩ·cm": 138, "states at the Fermi level, per eV and atom": 0.86}}, "the methods' range, as % of their mean": 11, "each element's rough share of the states at the Fermi level within the atoms' spheres, in r²SCAN, %": {"Ta": 78, "Ti": 22, "N": 1}, "the relaxed cells, in PBEsol": {"density, g/cm³": 14.1, "shortest and typical distance from an atom of the first element to the nearest of the second, Å": {"N–N": [2.58, 3.64], "N–Ti": [1.94, 2.04], "N–Ta": [2.02, 2.1], "Ti–Ti": [2.53, 2.79], "Ti–Ta": [2.5, 2.69], "Ta–Ta": [2.46, 2.71]}}, "the first cell": {"vectors, Å": [[13.217, 0.0, 0.0], [0.0, 13.217, 0.0], [0.0, 0.0, 13.217]], "atoms, Å": [["N", 0.52, 0.23, 0.04], ["N", 3.3, 5.71, 3.64], ["N", 12.38, 2.4, 12.36], ["N", 0.27, 11.89, 11.11], ["N", 6.29, 4.68, 10.35], ["N", 8.35, 7.38, 12.62], ["N", 3.07, 1.23, 12.37], ["N", 0.45, 9.95, 6.33], ["N", 8.31, 8.8, 5.36], ["N", 0.84, 8.16, 10.19], ["N", 13.05, 4.06, 3.96], ["N", 10.26, 2.58, 1.48], ["N", 6.89, 1.6, 12.6], ["N", 4.28, 3.25, 1.98], ["Ti", 2.91, 11.62, 3.56], ["Ti", 7.31, 0.25, 3.37], ["Ti", 3.82, 6.88, 5.24], ["Ti", 2.2, 1.9, 10.5], ["Ti", 9.68, 7.61, 4.26], ["Ti", 5.99, 0.28, 8.73], ["Ti", 2.59, 7.82, 11.19], ["Ti", 4.55, 4.04, 3.95], ["Ti", 12.67, 0.58, 11.48], ["Ti", 6.33, 5.65, 5.61], ["Ti", 1.23, 2.12, 0.06], ["Ti", 7.07, 3.29, 4.15], ["Ti", 5.77, 4.46, 1.57], ["Ti", 5.41, 10.86, 8.24], ["Ti", 12.21, 10.54, 7.68], ["Ti", 1.2, 10.22, 10.28], ["Ti", 9.25, 7.98, 1.21], ["Ti", 7.5, 10.0, 6.8], ["Ti", 0.95, 6.15, 9.86], ["Ti", 8.57, 3.81, 1.93], ["Ti", 7.84, 3.92, 7.0], ["Ti", 0.84, 8.56, 7.95], ["Ti", 11.14, 3.29, 3.27], ["Ti", 1.58, 11.5, 7.05], ["Ti", 10.09, 4.31, 8.15], ["Ta", 0.97, 12.92, 2.03], ["Ta", 7.26, 9.26, 12.53], ["Ta", 6.93, 12.59, 6.04], ["Ta", 3.68, 9.3, 2.69], ["Ta", 10.19, 12.79, 12.67], ["Ta", 8.87, 1.63, 5.01], ["Ta", 6.42, 3.64, 12.19], ["Ta", 4.25, 5.9, 12.82], ["Ta", 6.61, 9.04, 2.02], ["Ta", 11.5, 11.94, 2.09], ["Ta", 11.31, 5.33, 10.49], ["Ta", 3.29, 12.58, 9.29], ["Ta", 8.88, 10.98, 11.32], ["Ta", 1.82, 4.6, 4.59], ["Ta", 6.87, 6.61, 0.68], ["Ta", 8.74, 11.06, 1.48], ["Ta", 5.71, 11.49, 2.85], ["Ta", 12.67, 8.54, 5.08], ["Ta", 8.02, 11.84, 8.77], ["Ta", 4.99, 11.06, 0.25], ["Ta", 1.95, 7.43, 0.86], ["Ta", 11.89, 1.2, 0.89], ["Ta", 10.36, 5.76, 2.33], ["Ta", 13.03, 11.45, 13.1], ["Ta", 9.27, 6.68, 9.26], ["Ta", 9.39, 0.75, 2.08], ["Ta", 4.02, 12.96, 6.64], ["Ta", 12.32, 0.1, 6.76], ["Ta", 9.84, 8.17, 11.44], ["Ta", 1.53, 5.14, 12.49], ["Ta", 2.71, 4.72, 1.81], ["Ta", 11.92, 0.79, 4.03], ["Ta", 3.83, 3.08, 13.03], ["Ta", 6.23, 11.59, 10.84], ["Ta", 8.3, 7.22, 6.75], ["Ta", 0.05, 2.87, 5.81], ["Ta", 4.99, 8.02, 10.06], ["Ta", 10.18, 9.65, 5.89], ["Ta", 11.87, 6.53, 12.95], ["Ta", 2.27, 10.16, 0.11], ["Ta", 8.76, 1.48, 8.1], ["Ta", 12.38, 2.19, 8.75], ["Ta", 1.16, 6.38, 6.48], ["Ta", 9.24, 5.39, 12.57], ["Ta", 0.07, 8.59, 12.28], ["Ta", 11.48, 3.87, 0.31], ["Ta", 0.68, 9.86, 2.47], ["Ta", 0.0, 5.17, 2.07], ["Ta", 9.74, 12.25, 6.8], ["Ta", 6.96, 6.49, 11.2], ["Ta", 0.51, 2.44, 2.84], ["Ta", 12.12, 5.72, 4.8], ["Ta", 11.64, 10.75, 10.77], ["Ta", 12.93, 11.33, 4.74], ["Ta", 12.49, 4.98, 7.85], ["Ta", 4.47, 4.41, 7.02], ["Ta", 1.61, 1.11, 7.62], ["Ta", 3.38, 6.61, 8.23], ["Ta", 3.28, 9.47, 8.26], ["Ta", 8.86, 2.29, 13.02], ["Ta", 10.53, 12.91, 9.48], ["Ta", 5.96, 2.0, 6.38], ["Ta", 2.22, 9.32, 5.31], ["Ta", 1.85, 3.94, 8.13], ["Ta", 9.39, 4.84, 4.98], ["Ta", 5.49, 8.15, 7.16], ["Ta", 6.0, 1.87, 1.42], ["Ta", 3.84, 10.43, 10.96], ["Ta", 1.44, 0.32, 4.88], ["Ta", 10.94, 9.77, 0.23], ["Ta", 3.05, 2.38, 5.64], ["Ta", 7.4, 8.93, 9.46], ["Ta", 10.79, 2.54, 6.34], ["Ta", 7.47, 6.07, 3.19], ["Ta", 4.61, 6.82, 2.45], ["Ta", 9.84, 9.65, 8.7], ["Ta", 5.06, 1.01, 11.48], ["Ta", 12.01, 8.1, 9.72], ["Ta", 3.03, 1.8, 2.69], ["Ta", 11.19, 7.34, 7.15], ["Ta", 6.44, 5.86, 8.59], ["Ta", 12.23, 7.65, 2.28], ["Ta", 3.97, 2.08, 8.52], ["Ta", 3.88, 0.13, 0.9], ["Ta", 2.13, 12.63, 11.91], ["Ta", 1.58, 7.15, 3.6], ["Ta", 10.58, 2.29, 10.95], ["Ta", 10.82, 9.75, 3.14], ["Ta", 4.08, 4.62, 10.29], ["Ta", 7.97, 10.5, 4.12], ["Ta", 7.16, 12.83, 0.1], ["Ta", 8.47, 4.01, 10.28], ["Ta", 7.99, 0.78, 10.78], ["Ta", 4.84, 0.55, 4.21], ["Ta", 9.92, 12.26, 4.2], ["Ta", 6.33, 2.89, 9.22], ["Ta", 6.34, 8.31, 4.58], ["Ta", 0.1, 3.55, 10.9], ["Ta", 4.62, 8.48, 13.13], ["Ta", 4.83, 10.51, 5.46], ["Ta", 0.24, 12.68, 9.21]]}, "run_times": ["melting and quenching, on the learned potential PET-MAD-XS, 3 runs (140 atoms): 1,083 to 1,102 s each on 4 vCPUs (AMD EPYC).", "relaxations with the learned potential PET-MAD, and not DFT, 3 runs (140 atoms): 21 to 54 s each on 4 vCPUs (Intel Xeon).", "PBEsol relaxation, in VASP, 5 runs (140 atoms): 1,136 to 4,276 s each on 32 vCPUs (AMD EPYC, Intel Xeon).", "r²SCAN single point with optical matrix elements, in VASP, 3 runs (140 atoms): 1,478 to 2,099 s each on 32 vCPUs (AMD EPYC).", "PBEsol single point with optical matrix elements, in VASP, 3 runs (140 atoms): 1,104 to 1,721 s each on 32 vCPUs (AMD EPYC).", "LDA single point with optical matrix elements, in VASP, 3 runs (140 atoms): 820 to 1,232 s each on 32 vCPUs (AMD EPYC)."]}